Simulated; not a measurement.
{"what": "Modifying a surface, as before an etch: added HF, on bare rutile SnO₂(110)", "coverage": "3 HF molecules in the cell, which is 2.3 per nm², or 1/2 for each (1×1) cell of the unreconstructed face", "series": "The coverage changes, through 1, 2, 3, 4, 6 and 9 in the cell.", "method": "Plane-wave PAW DFT in our DFT code, with a smooth cutoff centred on 570 eV, a Γ-centred 2×2 mesh, a dipole correction, and Gaussian smearing of 0.02 eV, extrapolated to zero. Slabs and gases were relaxed in r²SCAN+rVV10. RPBE, rev-vdW-DF2 and HSE06 are single points on the r²SCAN+rVV10 structures and lattice, and of those only rev-vdW-DF2 has dispersion. The cell keeps the untreated lattice, so a modified layer can be strained. Energies have no zero-point, thermal or spin–orbit terms, and none is a barrier. Each slab's energy had a search for lower electronic states, spin-polarised ones included (a lighter one in HSE06). Each gas is the lowest of a few shapes, in each functional's own lowest spin, which needn't be the measured ground state.", "starting_surface": "Sn₄₈O₉₆, over 128.8 Å². The slab was cut from the bulk crystal, with 4 trilayers, of which the lowest 2 are held. Its back is bare and relaxed. Binding on this face changes with the number of layers. On the bare slab, split water is bound about 0.1 eV (6%) more weakly than with five or six.", "search": "Basin hopping with short anneals, on the learned potentials PET-MAD-XS and PET-MAD-S (1.6), which have no spin, tried 7,464 structures, with the added atoms on the surface, in its bonds and beneath it. The lowest structures with other added elements were also tried here, first on a learned potential. The surface's own atoms could move, but none was added or lost. A structure didn't count if a molecule had come off (but for a hydride that hydrogen bonds hold), if two like added atoms had bonded, if one lay among the held atoms, or if it stood over 6 Å above the starting top. DFT calculated 16 of them and relaxed 6, with PET-MAD-S choosing the optimiser's steps. The lowest in this cell needn't be the real surface's form, nor one that it can reach.", "known_errors": "This surface's values haven't been checked against measurements. On elemental metals, r²SCAN+rVV10 overbound 14 measured adatoms by a mean 12% of their bonds (0.41 eV), and RPBE erred by 5%. Against nine measured enthalpies of reactions among main-group gases, the bare electronic energies were off by a mean 2% (0.16 eV) in r²SCAN+rVV10, 8% in RPBE, 5% in rev-vdW-DF2 and 2% in HSE06. Against four of tungsten's fluorides, which also lack spin–orbit coupling, r²SCAN+rVV10 overbound by a mean 7% (0.9 eV). Removal energies haven't been checked against measurements, and aren't etch rates. They can jump by several eV between coverages, with how well the hole heals. Of about 1,600 whose remaining atoms another calculation also reached, a fifth were over 10% lower with the rest in its lowest known form. RPBE's removal energies can be far below the others'. In one test each on Si, TiN and HfO₂, relaxing the slabs in RPBE at its own volume raised them by 1, 5 and 19% (up to 0.65 eV), which closed under a fifth of that difference. A second search, twice as hard and from another seed, ended over 0.05 eV a cell above or below the first in 3 of 78 plain overlayers, and in 33 of 76 rebuilt layers. Those 33 differed by a median 3% of the mean reaction energy (0.04 eV), and four by over 10%. On the same structures and one k-point, VASP differed from our DFT code by a mean 0.7% in both 173 reaction energies (0.01 eV) and 100 removal energies (0.03 eV).", "lowest_structure_in_r²SCAN+rVV10": "The added atoms lie on the surface, and break none of its back bonds. Still whole: 0 of the 3 HF.", "reaction_energies_eV (negative is downhill)": [{"reaction": "HF(g) → HF(surface, split or whole)", "mean_from_the_starting_surface": {"r²SCAN+rVV10": -2.29, "RPBE": -1.48, "rev-vdW-DF2": -1.93, "HSE06": -1.99}, "methods_on_its_sign": "they agree", "mean_from_2_to_3_in_the_cell": {"r²SCAN+rVV10": -2.22, "RPBE": -1.43, "rev-vdW-DF2": -1.88, "HSE06": -1.9}}], "taking_off_an_atom": {"about": "The energy to take one atom of the surface into the gas, alone or with ligands from within 5 Å. PET-MAD-S ranked up to 12 unlike atoms that have enough within that reach, mostly with only their own and the nearest others, and DFT relaxed what the easiest of those left behind. That had no further search, so each value is an upper bound on its reaction's energy in this cell. A lone atom was taken from a modified site. Bonds and moves are net changes, since a like atom can drop into the hole. Only these products were tried.", "from_this_surface": [{"leaves_as": "H₂O(g)", "its_unpaired_electrons_in_r²SCAN+rVV10": 0, "energy_eV": {"r²SCAN+rVV10": 3.89, "RPBE": 2.77, "rev-vdW-DF2": 3.46, "HSE06": 3.47}, "methods_on_the_sign": "they agree", "bonds_cut": {"Sn–O": 2, "O–H": 2}, "its_ligands": "It had none of its 2 ligands, and took 2 from other atoms.", "atoms_tried": 2, "largest_move_of_the_rest_Å": 0.44}]}, "the_modified_layer": {"about": "All in r²SCAN+rVV10, as means over each group. For the surface's own atoms, two numbers are the values before and after the modification. Bonds are judged by distance. A back bond joins two of the starting surface's atoms, other than H and terminal groups, and counts as broken once it's 25% longer or another atom has gone into it. ICOHP (more negative for a stronger covalent bond, and not a bond energy) and the bond order ICOBI come from our DFT code's own, still provisional projection, and compare only between bonds of the same elements. Bader's charges are left out where their basins are in doubt. Löwdin's depend on the projection, and show only trends.", "added_atoms": [{"atoms": "3 F, bonded to 1 Sn", "height_over_those_Å": 1.91, "Bader_charge_e": -0.75, "Löwdin_charge_e": -0.55, "F–Sn": {"length_Å": 1.957, "ICOHP_eV": -5.32, "ICOBI": 0.5}}, {"atoms": "3 H, bonded to 1 O", "height_over_those_Å": 0.49, "Bader_charge_e": 0.65, "Löwdin_charge_e": 0.43, "H–O": {"length_Å": 0.981, "ICOHP_eV": -9.19, "ICOBI": 0.75}}], "lowest_and_highest_added_atom_over_the_starting_top_Å": [0.51, 0.52], "mean_distance_to_the_nearest_like_added_atom_Å": {"F": 6.4, "H": 6.4}, "the_surface's_atoms": [{"atoms": "3 O, bonded to 1 H of the added atoms", "rise_Å": 0.03, "Bader_charge_e": [-1.22, -1.26], "change_of_Löwdin_charge_e": 0.1, "back_bonds_an_atom": {"before": 2.0, "kept": 2.0}, "kept_back_bonds": {"to": "Sn", "length_Å": [1.978, 2.104], "ICOHP_eV": [-6.07, -4.21], "ICOBI": [0.688, 0.453]}}, {"atoms": "3 Sn, bonded to 1 F of the added atoms", "rise_Å": 0.18, "Bader_charge_e": [2.53, 2.63], "change_of_Löwdin_charge_e": 0.03, "back_bonds_an_atom": {"before": 5.0, "kept": 5.0}, "kept_back_bonds": {"to": "O", "length_Å": [2.035, 2.089], "ICOHP_eV": [-5.0, -4.43], "ICOBI": [0.572, 0.478]}}], "broken_back_bonds_in_the_cell": 0}, "levels_eV": {"about": "The edges are the highest filled and lowest empty levels on the mesh, from the vacuum over the top face. The whole slab's are often states of its untreated back, so the upper half's take only levels with a third or more of their weight above about the starting slab's middle, and can jump by 1 eV or more as a level crosses that share. They are a thin slab's, which may be surface states, and aren't the bulk's ionisation energy or electron affinity.", "edges": {"r²SCAN+rVV10": {"before": {"whole_slab": [-7.85, -6.41], "upper_half": [-7.85, -6.41]}, "after": {"whole_slab": [-7.96, -6.45], "upper_half": [-8.15, -5.85]}}, "HSE06": {"before": {"whole_slab": [-8.66, -6.23], "upper_half": [-8.66, -6.23]}, "after": {"whole_slab": [-8.77, -6.26], "upper_half": [-9.01, -5.63]}}}, "rise_of_the_vacuum_level_over_the_held_atoms'_potential": {"r²SCAN+rVV10": 0.11, "RPBE": 0.17, "rev-vdW-DF2": 0.14, "HSE06": 0.11}}, "other_structures": {"others_that_r²SCAN+rVV10_relaxed_to_within_0.01_to_0.2_eV_a_cell": 1, "some_with_other_sites_or_bonds (which needn't be the next lowest)": [{"r²SCAN+rVV10_energy_above_this_one_eV_a_cell": 0.48, "added_atoms": "3 H bonded to 1 O; 2 F bonded to 1 Sn; 1 F bonded to 2 Sn. Broken bonds of the surface's own: 2. New ones: 1."}]}, "structure": {"about": "Relaxed in r²SCAN+rVV10, in Cartesian Å, and without its 102 deepest atoms.", "cell": [[11.709, 0.0, 0.0], [4.018, 10.997, 0.0], [0.0, 0.0, 32.0]], "added": ["H 13.66 8.37 15.40", "H 3.18 1.04 15.40", "H 8.42 4.70 15.40", "F 3.05 6.80 15.40", "F 8.29 10.47 15.40", "F 9.51 3.14 15.40"], "others": ["O 2.69 1.73 14.91", "O 7.93 5.40 14.91", "O 13.17 9.06 14.91", "O 11.70 0.01 14.83", "O 10.48 7.34 14.83", "O 5.23 3.67 14.83", "O 7.91 8.12 13.64", "O 9.13 0.79 13.64", "O 11.85 2.69 13.64", "O 2.67 4.46 13.64", "O 10.62 10.02 13.64", "O 5.38 6.35 13.64", "Sn 1.25 0.92 13.61", "Sn 9.19 6.47 13.61", "Sn 3.95 2.81 13.61", "Sn 6.49 4.59 13.61", "Sn 11.73 8.25 13.61", "Sn 14.43 10.14 13.61", "Sn 3.30 6.44 13.49", "Sn 9.76 2.78 13.49", "Sn 8.54 10.11 13.49", "O 12.92 6.57 13.39", "O 3.90 8.44 13.39", "O 6.46 10.23 13.39", "O 7.68 2.90 13.39", "O 10.36 4.78 13.39", "O 5.12 1.11 13.39", "Sn 12.38 4.62 13.28", "Sn 5.91 8.29 13.28", "Sn 7.13 0.96 13.28", "O 2.56 1.91 12.30", "O 7.81 5.58 12.30", "O 13.05 9.24 12.30", "O 11.63 0.11 12.21", "O 5.16 3.78 12.21", "O 10.41 7.44 12.21", "O 3.34 6.39 11.41", "O 9.80 2.72 11.41", "O 8.58 10.06 11.41", "O 12.43 4.55 11.31", "O 5.96 8.22 11.31", "O 7.19 0.88 11.31"]}, "run_times": ["r²SCAN+rVV10 relaxation of the starting surface in our DFT code, with other functionals' single points (144 atoms): 1,096 s on 16 vCPUs (AMD EPYC).", "r²SCAN+rVV10 relaxations of a gas in our DFT code, with other functionals' single points, 2 runs (2 to 3 atoms): 800 to 1,851 s each on 8 vCPUs (AMD EPYC).", "relaxations with the treatment undone, on the learned potential PET-MAD-S (1.6): 63 s on 16 vCPUs (Intel Xeon).", "HSE06 single points in our DFT code, from r²SCAN+rVV10's states, 2 runs (144 to 150 atoms): 2,397 to 2,772 s each on 32 vCPUs (AMD EPYC, AMD EPYC 9755).", "basin hopping on the learned potentials PET-MAD-XS and PET-MAD-S (1.6), 2 runs (150 atoms): 1,880 to 3,103 s each on 16 vCPUs (AMD EPYC, Intel Xeon).", "r²SCAN+rVV10 relaxations of a coverage's candidates in our DFT code, with other functionals' single points (150 atoms): 7,629 s on 16 vCPUs (Intel Xeon).", "relaxations with a learned potential, and not DFT (150 atoms): 2 s on one shared H100.", "r²SCAN+rVV10 relaxations of the surfaces that products leave behind, in our DFT code, with other functionals' single points (147 atoms): 1,571 s on 16 vCPUs (Intel Xeon)."]}